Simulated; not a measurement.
{"property": "formation energy and charge levels of a defect in a 2D semiconductor or insulator", "host": "monolayer MoSi₂N₄ (MoSi₂N₄ type (α₁))", "formula": "MoSi2N4", "defect": "N on a site of Mo", "symbol": "N_Mo", "series": ["Atoms on a site of Mo, in monolayer MoSi₂N₄, with what is put in changing", "Monolayers with N on the site of a cation, with the host changing"], "method": "Plane-wave PAW DFT in our DFT code, on a free-standing monolayer that repeats only in its plane, with no symmetry and no vibrations. r²SCAN+rVV10 made 102 rough relaxations in a cell of 112 sites at one k-point, from different sites, remade bonds, random moves and net spins, and from the lowest neutral shapes among 120 relaxations in the learned potential PET-MAD and in another. r²SCAN+rVV10 relaxed the lowest few at each charge in the main cell of 252 sites at Γ, and HSE06, which has no dispersion here, relaxed the lowest few of those, and each charge's shape at the next. r²SCAN+rVV10 also tried HSE06's lowest. rev-vdW-DF2 relaxed only r²SCAN+rVV10's lowest, or failing that HSE06's. Each of these three functionals has its own lattice, which is held. Forces were brought under 0.025 eV/Å. The charges from −2 to +2 were tried. The screened hybrid is a single point on HSE06's structure. It is r²SCAN with a share of exact exchange that follows the sheet's calculated screening, from 10% at short range to 100% at long range. Spin–orbit coupling is only in the values that name it, which are single points with any moment along the normal. Each listed charge's lowest state in the main cell was tested by our DFT code's search for lower electronic states. A charged cell is corrected to a lone defect by our own form of the dielectric-slab correction (after Komsa and others, Phys. Rev. X 4, 031044), with r²SCAN+rVV10's static polarisabilities and the far atoms' potentials.", "lab_check_and_known_error": "This kind missed its lab check for levels, sites and ionisation energies, and passed it for the type of doping. The levels were measured by tunnelling in Mo and W dichalcogenides on substrates, while these sheets are free, and are themselves uncertain by 0.1 to 0.35 eV. With spin–orbit shifts added, HSE06's one-electron levels missed 21 measured depths by 0.30 eV on average (14% of the gap, against a mark of 10%), mostly by being shallower, and ordered 87% of clearly different pairs rightly. Its charge transition levels missed 12 by 0.29 eV (15%), the screened hybrid's by 0.27 (14%), and both ordered only 55% rightly. HSE06 had the measured type of doping in 24 of 26 cases, and the site, shape or spin in 10 of 14, some of them measured on thicker crystals, and two hosts' ionisation energies missed by 3% on average. Before doubtful measurements were set aside those were 25 of 29, 10 of 15 and, for three hosts, 6%. No formation energy was checked against a measurement. In r²SCAN+rVV10, and mostly in Mo and W dichalcogenides, a cell about twice as large moved formation energies and levels by 0.02 eV on average (under 1% of the mean energy or gap), though a shallow carrier's can move by 0.2. In that functional VASP repeated 49 formation energies to 0.02 eV on average (0.7% of their mean size), and 99 levels to under 0.01 eV (0.3% of the gap). In 59 cases from across this kind, a search with three times the starts found an HSE06 state that was over 0.1 eV lower (4% of a typical gap) at 10 of 195 charges, by up to 0.85 eV, though at none in a Mo or W dichalcogenide.", "definitions": "A defect counts as named while its guests stay near their sites and no other atom leaves its own by most of a bond. Other defects of the same atoms, such as swaps, weren't searched in full. Charge transition levels are thermodynamic, between the lowest shapes and spins found at each charge, and include the weakly screened energy of charging a sheet in vacuum. Of the band gaps, only the screened hybrid's and G₀W₀'s have that energy too, so a level just beyond another method's edge (a negative depth) can be inside a free sheet's gap. The screened hybrid's depths can be a few tenths of an eV too large, as its gap is mostly wider than G₀W₀'s and lacks spin–orbit coupling. A substrate or a dielectric would narrow the gap, and make donors and acceptors shallower. A carrier spreads over the cell if its mean weight on the outer half of the atoms is over 60% of that on all. A charge that is only such a carrier isn't counted, and a method that doesn't hold a charge has no value for its levels. A defect that is positive at mid-gap acts as a donor, and one that is negative as an acceptor, while a neutral one may still be a deep trap. There two charges are given where a level lies within 0.1 eV, and a neutral defect's spread carrier counts as given up. The screening length is 2π times the in-plane polarisability. One-electron levels are Kohn–Sham eigenvalues above that method's valence band, aligned by the far atoms with no charge correction. They're among the ten bands on either side of the last filled one, less those that spread over the cell. Without spin or spin–orbit coupling each holds two electrons. HSE06's solid reservoirs have r²SCAN+rVV10's cells, which are scaled to its own minimum unless they hold layers, chains or molecules. In a limit that is rich in one of the host's elements, the monolayer sets the other's, and no further compound is considered. A method in which the monolayer is unstable against its elements has no such limits. Heights count from the bent sheet, and nearest atoms are in Å from the defect's middle, with z along the normal. Moments are Hirshfeld's. A small v is a vacancy.", "notes": ["N_Mo(-1) is counted, in r²SCAN+rVV10 and the runs that start from it, with another shape. There: One N lies 0.59 Å along the normal and 0.72 Å sideways from a site of Mo, with 2 N at 1.43 Å and 2 Mo at 2.38 Å. From it, that site's other neighbours are 4 N at 2.45 (×2), 2.60 and 3.08 Å.", "At the charge +2, r²SCAN+rVV10 didn't hold a further hole at the defect."], "host_values": {"lattice_constants_Å": {"HSE06": [2.883], "r²SCAN+rVV10": [2.89], "rev-vdW-DF2": [2.903]}, "bonds_in_HSE06_Å": {"Si–N": [1.73, 1.74], "Mo–N": [2.07]}, "band_gap_eV": {"HSE06": 2.28, "screened hybrid": 2.85, "r²SCAN+rVV10": 1.9, "rev-vdW-DF2": 1.77, "r²SCAN+rVV10 with spin–orbit coupling": 1.9, "G₀W₀ from r²SCAN, on HSE06's structure": 2.65}, "valence_band_from_the_vacuum_eV": {"HSE06": -5.79, "screened hybrid": -6.03, "r²SCAN+rVV10": -5.47, "rev-vdW-DF2": -5.58, "r²SCAN+rVV10 with spin–orbit coupling": -5.47}, "static_screening_length_in_r²SCAN+rVV10_Å": 49.4, "formation_energy_eV_per_formula_unit": {"HSE06": -7.01, "r²SCAN+rVV10": -7.9, "rev-vdW-DF2": -7.17}}, "formation_energy_when_neutral_eV": {"from N₂ gas and bcc Mo": {"HSE06": 10.91, "r²SCAN+rVV10": 10.26, "rev-vdW-DF2": 9.88}}, "charge_with_the_Fermi_level_at_mid_gap": {"HSE06": "0 or -1", "screened hybrid": "0", "r²SCAN+rVV10": "0", "rev-vdW-DF2": "0 or -1"}, "charges_stable_within_the_gap": {"HSE06": [1, 0, -1], "screened hybrid": [1, 0, -1, -2]}, "charge_transition_levels": [{"transition": "(+1/0)", "from_the_vacuum_eV": {"HSE06": -5.47, "screened hybrid": -5.45, "r²SCAN+rVV10": -5.42, "rev-vdW-DF2": -5.57, "r²SCAN+rVV10 with spin–orbit coupling": -5.42}, "above_the_valence_band_eV": {"HSE06": 0.32, "screened hybrid": 0.58, "r²SCAN+rVV10": 0.05, "rev-vdW-DF2": 0.01, "r²SCAN+rVV10 with spin–orbit coupling": 0.05}, "below_the_conduction_band_eV": {"HSE06": 1.96, "screened hybrid": 2.27, "r²SCAN+rVV10": 1.85, "rev-vdW-DF2": 1.76, "r²SCAN+rVV10 with spin–orbit coupling": 1.85}}, {"transition": "(0/-1)", "caution": "Some of these results are doubtful; see the notes after them.", "from_the_vacuum_eV": {"HSE06": -4.56, "screened hybrid": -4.42, "r²SCAN+rVV10": -4.41, "rev-vdW-DF2": -4.64, "r²SCAN+rVV10 with spin–orbit coupling": -4.41}, "above_the_valence_band_eV": {"HSE06": 1.23, "screened hybrid": 1.61, "r²SCAN+rVV10": 1.06, "rev-vdW-DF2": 0.94, "r²SCAN+rVV10 with spin–orbit coupling": 1.06}, "below_the_conduction_band_eV": {"HSE06": 1.05, "screened hybrid": 1.24, "r²SCAN+rVV10": 0.84, "rev-vdW-DF2": 0.83, "r²SCAN+rVV10 with spin–orbit coupling": 0.84}, "notes_on_the_results": {"caution": ["At the charge -1, r²SCAN+rVV10 has another shape or spin than HSE06, and rev-vdW-DF2 starts from that."]}}, {"transition": "(-1/-2)", "caution": "Some of these results are doubtful; see the notes after them.", "from_the_vacuum_eV": {"HSE06": -3.29, "screened hybrid": -3.35, "r²SCAN+rVV10": -3.3, "rev-vdW-DF2": -3.42, "r²SCAN+rVV10 with spin–orbit coupling": -3.3}, "above_the_valence_band_eV": {"HSE06": 2.5, "screened hybrid": 2.68, "r²SCAN+rVV10": 2.17, "rev-vdW-DF2": 2.16, "r²SCAN+rVV10 with spin–orbit coupling": 2.17}, "below_the_conduction_band_eV": {"HSE06": -0.22, "screened hybrid": 0.17, "r²SCAN+rVV10": -0.27, "rev-vdW-DF2": -0.39, "r²SCAN+rVV10 with spin–orbit coupling": -0.27}, "notes_on_the_results": {"caution": ["At the charge -1, r²SCAN+rVV10 has another shape or spin than HSE06, and rev-vdW-DF2 starts from that."]}}], "agreement_of_the_methods": "HSE06, r²SCAN+rVV10 and rev-vdW-DF2 agree on the sign of the formation energy from the elements, and span 1.03 eV, or 9% of the largest. HSE06, screened hybrid, r²SCAN+rVV10 and rev-vdW-DF2 agree on its charge at mid-gap, though a level lies close to there. From the vacuum, the 4 functionals' (+1/0) levels span 0.15 eV, or 7% of HSE06's gap. From the vacuum, the 4 functionals' (0/-1) levels span 0.23 eV, or 10% of HSE06's gap. From the vacuum, the 4 functionals' (-1/-2) levels span 0.13 eV, or 6% of HSE06's gap.", "states": [{"charge": 1, "method": "HSE06", "net_spin_μB": 0, "structure": "One N lies 0.62 Å along the normal and 0.74 Å sideways from a site of Mo, with 2 N at 1.41 Å and 2 Mo at 2.37 Å. From it, that site's other neighbours are 4 N at 2.47 (×2), 2.68 and 3.21 Å.", "Bader_charges_e": ["N -0.23"], "one_electron_levels_in_the_gap_eV": {"HSE06": ["0.92: empty, 58% on Mo, 39% on N", "1.42: empty, 55% on Mo, 41% on N"], "r²SCAN+rVV10 with spin–orbit coupling": ["0.41 (×2): empty", "0.86 (×2): empty"]}, "charge_correction_eV": 1.08, "nearest_atoms": ["N 0.32 0.19 -0.63", "N 1.07 -0.80 -1.29", "N -0.16 1.33 -1.29", "N 1.24 -1.13 1.25", "N -0.36 1.64 1.25", "N -1.93 -1.11 1.26", "N -1.94 -1.12 -1.26", "Mo 2.57 -0.16 0.02", "Mo 1.15 2.31 0.02", "N 2.60 1.50 -1.24", "Si -0.29 1.46 -3.07", "Si 1.12 -0.98 -3.07", "Mo -1.69 2.32 0.04", "Mo 1.16 -2.62 0.04", "Mo -3.21 -0.26 0.01", "Mo -1.83 -2.65 0.01", "N 1.16 0.67 -3.57", "N 2.58 1.49 1.24"]}, {"charge": 0, "method": "HSE06", "net_spin_μB": 1, "structure": "One N lies 0.61 Å along the normal and 0.74 Å sideways from a site of Mo, with 2 N at 1.41 Å and 2 Mo at 2.37 Å. From it, that site's other neighbours are 4 N at 2.46 (×2), 2.65 and 3.15 Å.", "largest_moments_μB": ["Mo 0.27", "Mo 0.26", "Mo 0.15", "Mo 0.14", "N 0.09", "N 0.09"], "Bader_charges_e": ["N -0.21"], "one_electron_levels_in_the_gap_eV": {"HSE06": ["0.37: up, filled, 56% on Mo, 41% on N", "1.34: up, empty, 54% on Mo, 42% on N", "1.35: down, empty, 59% on Mo, 38% on N", "1.78: down, empty, 57% on Mo, 38% on N"], "r²SCAN+rVV10 with spin–orbit coupling": ["0.34: filled", "0.79: empty", "0.91: empty", "1.19: empty"]}, "nearest_atoms": ["N 0.32 0.18 -0.61", "N 1.06 -0.81 -1.28", "N -0.17 1.32 -1.28", "N -1.89 -1.09 1.23", "N -1.90 -1.10 -1.25", "N -0.33 1.64 1.26", "N 1.26 -1.11 1.26", "Mo 2.57 -0.17 0.03", "Mo 1.14 2.31 0.03", "N 2.59 1.50 -1.24", "Si -0.30 1.46 -3.05", "Si 1.11 -0.98 -3.05", "Mo -1.71 2.30 0.03", "Mo 1.14 -2.63 0.03", "Mo -3.21 -0.25 0.00", "Mo -1.82 -2.65 0.00", "N 1.16 0.67 -3.56", "N 2.57 1.49 1.24"], "next_states_found": [{"higher_by_eV": {"HSE06": 0.01}, "net_spin_μB": 1, "structure": "One N lies 0.96 Å sideways from a site of Mo, with 2 N at 1.45 Å and 3 Mo at 2.04 and 2.58 (×2) Å. From it, that site's other neighbours are 4 N at 2.51 (×2) and 2.94 (×2) Å."}]}, {"charge": -1, "method": "HSE06", "net_spin_μB": 0, "structure": "One N lies 0.96 Å sideways from a site of Mo, with 2 N at 1.44 Å and 3 Mo at 2.04, 2.55 and 2.61 Å. From it, that site's other neighbours are 4 N at 2.48 (×2) and 2.92 (×2) Å.", "Bader_charges_e": ["N -0.22"], "one_electron_levels_in_the_gap_eV": {"HSE06": ["0.59: filled, 64% on Mo, 33% on N", "1.97: empty, 56% on Mo, 39% on N, 5% on Si"], "r²SCAN+rVV10 with spin–orbit coupling": ["0.70 (×2): filled", "1.23 (×2): empty"]}, "charge_correction_eV": 1.09, "nearest_atoms": ["N 0.48 -0.01 0.00", "N 0.96 -0.82 1.09", "N 0.96 -0.82 -1.09", "Mo 2.52 -0.04 0.00", "N -2.02 -0.87 1.22", "N -2.02 -0.87 -1.22", "N -0.52 1.88 1.26", "N -0.52 1.88 -1.26", "Mo 0.91 2.51 0.00", "Mo 0.97 -2.58 0.00", "N 2.39 1.67 1.22", "N 2.39 1.67 -1.22", "Mo -3.35 -0.07 0.00", "Mo -1.88 2.54 0.00", "Mo -1.93 -2.50 0.00", "Si 0.91 -0.78 2.88", "Si 0.91 -0.78 -2.88"], "next_states_found": [{"higher_by_eV": {"HSE06": 0.06}, "net_spin_μB": 0, "structure": "One N lies 0.60 Å along the normal and 0.73 Å sideways from a site of Mo, with 2 N at 1.40 Å and 2 Mo at 2.37 Å. From it, that site's other neighbours are 4 N at 2.45 (×2), 2.62 and 3.11 Å. Its moments are opposed (a broken-symmetry state), so this isn't a true gap between multiplets."}, {"higher_by_eV": {"HSE06": 0.16}, "net_spin_μB": 2, "structure": "One N lies 0.61 Å along the normal and 0.71 Å sideways from a site of Mo, with 2 N at 1.40 Å and 2 Mo at 2.38 Å. From it, that site's other neighbours are 4 N at 2.46 (×2), 2.61 and 3.12 Å."}]}, {"charge": -2, "method": "HSE06", "net_spin_μB": 1, "structure": "One N lies 0.60 Å along the normal and 0.72 Å sideways from a site of Mo, with 2 N at 1.40 Å and 2 Mo at 2.38 Å. From it, that site's other neighbours are 4 N at 2.45 (×2), 2.58 and 3.06 Å.", "largest_moments_μB": ["Mo 0.39", "Mo 0.38", "Mo -0.09", "Mo -0.08", "N 0.08", "N 0.06"], "Bader_charges_e": ["N -0.18"], "one_electron_levels_in_the_gap_eV": {"HSE06": ["0.71: up, filled, 55% on Mo, 42% on N", "1.12: up, filled, 55% on Mo, 41% on N", "0.14: down, filled, 51% on N, 44% on Mo, 5% on Si", "1.09: down, filled, 60% on Mo, 37% on N", "2.13: down, empty, 59% on Mo, 37% on N"], "r²SCAN+rVV10 with spin–orbit coupling": ["0.12: filled", "0.17: filled", "0.77: filled", "1.02: filled", "1.17: filled", "1.65: empty"]}, "charge_correction_eV": 4.42, "nearest_atoms": ["N 0.31 0.18 -0.60", "N 1.04 -0.81 -1.26", "N -0.18 1.31 -1.26", "N -1.83 -1.06 1.21", "N -1.85 -1.07 -1.25", "N -0.29 1.65 1.27", "N 1.28 -1.07 1.27", "Mo 2.57 -0.18 0.04", "Mo 1.13 2.32 0.04", "N 2.59 1.50 -1.23", "Si -0.30 1.46 -3.02", "Si 1.11 -0.98 -3.02", "Mo -1.72 2.30 0.02", "Mo 1.13 -2.63 0.02", "Mo -3.18 -0.21 0.00", "Mo -1.78 -2.65 0.00", "N 1.16 0.67 -3.55", "N 2.57 1.49 1.25"], "next_states_found": [{"higher_by_eV": {"HSE06": 0.15}, "net_spin_μB": 1, "structure": "One N lies 0.97 Å sideways from a site of Mo, with 2 N at 1.44 Å and 3 Mo at 2.03, 2.56 and 2.61 Å. From it, that site's other neighbours are 4 N at 2.47 (×2) and 2.89 (×2) Å."}]}], "lowest_neutral_shapes_of_the_search": [{"method": "r²SCAN+rVV10, roughly, in the small cell", "above_the_lowest_eV": 0.0, "net_spin_μB": 1, "structure": "One N lies 0.60 Å along the normal and 0.72 Å sideways from a site of Mo, with 2 N at 1.43 Å and 2 Mo at 2.38 Å. From it, that site's other neighbours are 4 N at 2.46 (×2), 2.62 and 3.12 Å."}, {"method": "r²SCAN+rVV10, roughly, in the small cell", "above_the_lowest_eV": 0.24, "net_spin_μB": 1, "structure": "One N lies 0.93 Å sideways from a site of Mo, with 2 N at 1.48 Å and 3 Mo at 2.07 and 2.58 (×2) Å. From it, that site's other neighbours are 4 N at 2.48 (×2) and 2.90 (×2) Å."}, {"method": "r²SCAN+rVV10, roughly, in the small cell", "above_the_lowest_eV": 0.83, "net_spin_μB": 1, "structure": "One N lies 0.51 Å along the normal and 0.79 Å sideways from a site of Mo, with 1 N at 1.30 Å and 2 Mo at 2.29 and 2.32 Å. From it, that site's other neighbours are 5 N at 2.21, 2.46, 2.49, 2.90 and 2.92 Å."}, {"method": "r²SCAN+rVV10, roughly, in the small cell", "above_the_lowest_eV": 0.98, "net_spin_μB": 1, "structure": "One N lies 0.89 Å along the normal from a site of Mo, with 3 N at 1.50 Å. From it, that site's other neighbours are 3 N at 2.78 Å."}], "run_times": ["r²SCAN+rVV10 single point in our DFT code (112 atoms): 21 s on 4 vCPUs (AMD EPYC).", "r²SCAN+rVV10 rough relaxations of the search, up to eight in turn, in our DFT code, 19 runs (112 atoms): 69 to 2,945 s each on 4 vCPUs (AMD EPYC, Intel Xeon).", "relaxations with a learned potential, and not DFT (112 atoms): 12 s on one shared H100.", "relaxations with the learned potential PET-MAD, and not DFT (112 atoms): 183 s on 16 vCPUs (Intel Xeon).", "r²SCAN+rVV10 single point in our DFT code, 6 runs (252 atoms): 46 to 303 s each on 16 vCPUs (AMD EPYC, Intel Xeon).", "r²SCAN+rVV10 relaxation in our DFT code, 10 runs (252 atoms): 74 to 437 s each on 16 vCPUs (AMD EPYC, Intel Xeon).", "HSE06 single point in our DFT code (252 atoms): 15 s on one H200.", "HSE06 relaxation in our DFT code, 9 runs (252 atoms): 316 to 2,021 s each on 16 vCPUs (AMD EPYC, Intel Xeon).", "HSE06 search for a lower electronic state in our DFT code, 6 runs (252 atoms): 1,360 to 5,126 s each on 32 vCPUs (AMD EPYC 9755, Intel Xeon).", "r²SCAN+rVV10 search for a lower electronic state in our DFT code, 5 runs (252 atoms): 450 to 1,308 s each on 16 vCPUs (AMD EPYC, Intel Xeon).", "screened hybrid single point in our DFT code (252 atoms): 31 s on one H200.", "screened hybrid single point with a search for a lower electronic state in our DFT code, 4 runs (252 atoms): 53 to 172 s each on one H100.", "rev-vdW-DF2 single point in our DFT code (252 atoms): 52 s on 16 vCPUs (AMD EPYC).", "rev-vdW-DF2 relaxation with a search for a lower electronic state in our DFT code, 4 runs (252 atoms): 107 to 415 s each on 16 vCPUs (AMD EPYC, Intel Xeon).", "r²SCAN+rVV10 spin–orbit single point in our DFT code (252 atoms): 25 s on one H200.", "r²SCAN+rVV10 spin–orbit single point with a search for a lower electronic state in our DFT code, 4 runs (252 atoms): 26 to 54 s each on one H100."]}